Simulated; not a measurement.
{"formula": "Ti3NiZn2", "space_group": "P4/mmm", "property": "magnetic ground state among collinear orders", "method": {"name": "r²SCAN", "program": "dft", "known_error": "On metals of V to Ni other than oxides and halides in our tests, it told rightly whether a magnet has a net moment or is an antiferromagnet in 82 of 96, made strong magnets' net moments 14% too large on average, and gave moments to 13 of 22 that have no magnetic order. Its competing phases and elements may have used any of our builds. Put on one zero, their energies agreed within 0.13 meV per atom in nine of ten, but about one magnetic run in fifty ended in another state."}, "notes": ["The moments are spins alone, and a site's is that within a sphere whose radius is about 0.4 of its atom's shortest bond.", "A label such as Ti1 counts that element's sites, in the structure's order.", "Moments that are too large can reverse the polarisation's sign, as they do in iron.", "In our tests r²SCAN made most magnetic metals' net moments too large, a few by over half. A weak moment can be several times too large, and even a large one may not be real."], "caution": "Some of these results are doubtful; see the notes after them.", "values": {"magnetic_order": "ferrimagnetic", "kind_of_order_is_decided_in_this_method": true, "net_moment_μB_per_formula_unit": 1.44, "magnetisation_T": 0.19, "site_moments_μB": {"Ti1": -0.68, "Ti2": 0.65, "Ni": 0.58}, "spin_polarisation_at_fermi_level_percent": -6, "list_of_orders": [{"order": "the ground state's order (spins opposed in none of the Ti1–Ti1 pairs at 3.07 Å, none of the Ni–Ni pairs at 3.07 Å, all of the Ti1–Ti2 pairs at 3.28 Å and none of the Ti2–Ti2 pairs at 6.56 Å)", "energy_meV_per_magnetic_atom": 0}, {"order": "spins opposed in none of the Ni–Ni pairs at 3.07 Å and all of the Ti2–Ti2 pairs at 6.56 Å (0.6 μB on only 2/3 of the Ti)", "energy_meV_per_magnetic_atom": 8.9}, {"order": "spins opposed in half of the Ti1–Ti1 pairs at 3.07 Å, none of the Ti1–Ti2 pairs at 3.28 Å and none of the Ti2–Ti2 pairs at 6.56 Å (0.5 μB on Ti and no moment on Ni)", "energy_meV_per_magnetic_atom": 33}]}, "structure": {"cell": {"a": 3.063, "c": 9.457}, "sites": [["Ti", "1a", 0, 0, 0], ["Ti", "2g", 0, 0, 0.3482], ["Ni", "1d", 0.5, 0.5, 0.5], ["Zn", "2h", 0.5, 0.5, 0.1746]], "relaxed_in": "r²SCAN", "starting_structure": "a calculated one from the Alexandria database"}, "ground_state": {"method": "r²SCAN", "program": "dft", "energy_above_hull_meV_per_atom": 40}, "notes_on_the_results": {"notes": ["By their coarse meshes of k-points, the list's energies can be several meV off.", "The polarisation is averaged over about 0.1 eV, and is negative since it favours the minority spin.", "Spins are parallel out to 3.06 Å, and opposed in all of the Ti1–Ti2 pairs at 3.29 Å and in none of the Ti2–Ti2 pairs at 4.20 Å.", "This is the lowest state found from 16 collinear starts. The list's distances and energies, per Ti or Ni atom, are from rougher runs with fewer k-points, on the structure relaxed from parallel spins. Some spins of a parallel start turned over by themselves, so there is no relaxed parallel state to compare with. The list leaves out further states, from +33 up."]}}